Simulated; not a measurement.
{"material": "ScZn on ZnO(0001)", "family": "contacts to zinc oxide and gallium oxide", "design": {"semiconductor": "ZnO", "face": "(0001)", "contact": "ScZn"}, "name": "ScZn on ZnO(0001)", "semiconductor": "ZnO", "semiconductor_face": "(0001)", "contact": "ScZn", "contact_structure": "relaxed from COD 1527719", "contact_space_group": "Pm-3m", "spin": "none, so any magnetic order is left out", "terminating_element": null, "segregated_element": null, "method": "Periodic cells of alternating semiconductor and contact, each with two interfaces and its own orientation of the contact, which takes the strain. The learned potential PET-MAD chose each cell's endings and arrangement. Our DFT code then relaxed all but the semiconductor's middle in r²SCAN (PAW, 480 eV). A barrier joins r²SCAN's Fermi level to the bulk's HSE06 band edges through the electrostatic potential in that middle, with spin–orbit coupling in the valence edge. It is the named face's, and the interface energy is the mean of that face's and the opposite one's. The interface energy is against the bulk semiconductor and the strained contact, whose strain energy is the learned potential's, at the chemical potentials given, which are in the middle of any range that is left free, and against the pure element for any added atoms. That with no reservoir has each cell at the potentials that favour it least, of those that the two crystals allow. A relaxation has settled once its forces are under 0.12 eV/Å and the next step promises under 0.03 eV, or once they are under 0.35 eV/Å and two steps have gained under 0.03 eV.", "check_against_measurements": {"summary": "This method failed its comparison with measurements on such contacts. Against published electron barriers of 28 contacts on ZnO and β-Ga₂O₃, it was 0.57 eV off (root mean square), and 0.28 eV too low on average. The difference between two contacts was 0.75 eV off, which is worse than the 0.25 eV of predicting none, as it makes barriers vary with the metal far more than measured ones do. Compounds and interface energies are unchecked. That comparison came before the search was made to favour stoichiometric faces, and a rerun of most of its cases was still worse than predicting none. The calculated gaps of ZnO and β-Ga₂O₃ are only 2.50 and 4.19 eV, against a measured 3.35 (as quoted in Allen's thesis, University of Canterbury, 2008) and 4.88 (as quoted by Mock et al., Physical Review B 96, 245205, 2017), so hole barriers are probably too low. So these values are this method's, and aren't known to be a real contact's.", "properties": {}}, "notes": ["on this polar face the barrier is rough, as the potential's slope in the semiconductor's middle is followed in a straight line to the face", "every interface is clean and at 0 K; the search lets the outer 3 to 4 Å of each crystal mix, which for a reactive metal can take up most or all of the contact, as that may be only 11 Å thick", "the search is short and can miss the lowest arrangement, and the barriers have no image lowering or band bending", "the k-mesh is shifted to leave out the zone's centre, so states at a band's very edge aren't sampled; a negative barrier means that the Fermi level lies in the band, and its size is rough", "VASP supplied the band edges' small steps from the k-mesh to the true extrema, and the spin–orbit shift", "in choosing the cells, any more or less O than a stoichiometric face has was priced at whichever end of the semiconductor's range of chemical potentials favours it least", "the search could add or remove outer atoms, so the element that meets the contact needn't be the one that usually ends this face"], "caution": "Some of these results are doubtful; see the notes after them.", "electron_barrier_eV": 0.23, "hole_barrier_eV": 2.27, "hse06_band_gap_eV": 2.5, "interface_energy_J_per_m2": -3.87, "interface_energy_with_no_reservoir_J_per_m2": -3.22, "values_are": "means over the cells", "cells_without_a_result": 0, "barrier_standard_error_eV": 0.27, "barrier_standard_error_is": "from the 0.27 eV by which such a contact's cells usually scatter", "chemical_potentials_against_the_elements_eV": {"Zn": -0.43, "O": -2.85, "Sc": -0.43}, "cells": [{"contact_face": "(110)", "contact_strains_percent": [6.4, -4.7], "area_angstrom2": 63.6, "formula": "O62Sc25Zn75", "electron_barrier_eV": 0.23, "hole_barrier_eV": 2.27, "interface_energy_J_per_m2": -3.87, "rough_electron_barrier_at_the_opposite_face_eV": -0.5, "depth_of_the_deepest_atom_whose_bonding_differs_from_the_bulks_angstrom": 5.3, "k_mesh": [6, 2, 1], "largest_force_eV_per_angstrom": 0.203, "relaxation_settled": false, "thickest_mixed_layer_angstrom": 3.7, "contact_atoms": 44, "contact_atoms_over_3.6_angstrom_from_the_semiconductors": 15, "structure_from_the_learned_potential": {"lattice_angstrom": [[0.0, 5.61, 0.0], [-11.336, -2.805, 0.0], [-5.065, 1.504, 36.05]], "species": ["Zn", "Zn", "Zn", "Zn", "Sc", "Sc", "Zn", "Sc", "O", "O", "O", "Zn", "Sc", "O", "Sc", "Sc", "Sc", "O", "O", "O", "O", "Sc", "Zn", "Zn", "Zn", "Zn", "Zn", "Zn", "O", "O", "O", "O", "O", "O", "O", "Zn", "Zn", "Zn", "Zn", "Zn", "Zn", "Zn", "O", "O", "O", "O", "O", "O", "O", "Zn", "Zn", "Zn", "Zn", "Zn", "Zn", "Zn", "O", "O", "O", "O", "O", "O", "O", "Zn", "Zn", "Zn", "Zn", "Zn", "Zn", "Zn", "O", "O", "O", "O", "O", "O", "O", "Zn", "Zn", "Zn", "Zn", "Zn", "Zn", "Zn", "O", "O", "O", "O", "O", "O", "O", "Zn", "Zn", "Zn", "Zn", "Zn", "Zn", "Zn", "O", "O", "O", "O", "O", "O", "O", "Zn", "Zn", "Zn", "Zn", "Zn", "Zn", "Zn", "Zn", "Zn", "Zn", "Zn", "Zn", "Zn", "O", "O", "Sc", "Zn", "O", "O", "Sc", "O", "O", "O", "Sc", "Sc", "Sc", "O", "Sc", "Sc", "O", "O", "Zn", "O", "O", "Sc", "Sc", "Zn", "Zn", "Zn", "Zn", "Zn", "Sc", "Zn", "Sc", "Zn", "Sc", "Zn", "Sc", "Zn", "Sc", "Zn", "Sc", "Zn", "Sc", "Zn", "Sc", "Zn"], "cartesian_positions_angstrom": [[-0.608, 3.495, -15.819], [-0.607, 0.409, -15.602], [-6.274, 1.936, -15.286], [-7.988, -0.607, -15.129], [-9.294, 2.045, -15.137], [-3.124, 2.018, -15.071], [-10.419, -0.803, -14.463], [-5.142, -0.801, -14.38], [-3.548, 0.596, -13.737], [-3.74, 3.394, -13.696], [-9.061, 1.94, -13.146], [-7.294, 3.304, -13.199], [-7.636, 0.564, -12.519], [-5.683, -0.059, -12.485], [-4.626, 1.853, -12.377], [-2.896, 4.791, -12.351], [-10.6, 2.846, -12.222], [-1.063, 4.976, -11.818], [-3.963, 3.413, -11.09], [-3.705, 0.575, -10.968], [-9.968, -1.948, -10.574], [-5.167, -0.764, -10.415], [-8.233, -0.918, -10.179], [-7.007, 1.831, -10.138], [-2.582, 2.02, -10.099], [-0.96, 4.144, -10.034], [-0.047, 1.985, -9.899], [-9.649, 1.477, -9.921], [-4.918, -0.882, -8.392], [-6.488, 1.902, -8.224], [-1.6, 4.678, -8.253], [-8.108, -0.958, -8.159], [-3.218, 1.914, -8.214], [-11.323, -0.962, -7.935], [-9.688, 1.826, -7.987], [-3.246, 0.018, -7.642], [-4.85, 2.838, -7.622], [-6.504, 0.028, -7.54], [-8.083, 2.822, -7.456], [-11.34, 2.759, -7.437], [-1.64, 2.827, -7.429], [-9.68, -0.055, -7.38], [-9.698, -0.009, -5.446], [-6.454, 0.008, -5.589], [-8.074, 2.81, -5.51], [-3.256, 0.001, -5.654], [-4.857, 2.822, -5.638], [-0.018, -0.015, -5.488], [-1.647, 2.814, -5.494], [-0.014, 1.868, -4.886], [-8.056, -0.93, -4.878], [-9.71, 1.88, -4.883], [-4.844, -0.942, -4.914], [-6.445, 1.874, -4.903], [-1.663, 4.693, -4.888], [-3.274, 1.852, -4.914], [0.0, 1.87, -2.929], [-8.097, -0.935, -2.929], [-9.716, 1.87, -2.929], [-4.858, -0.935, -2.929], [-6.478, 1.87, -2.929], [-1.619, 4.675, -2.929], [-3.239, 1.87, -2.929], [-9.716, 0.0, -2.296], [-6.478, 0.0, -2.296], [-8.097, 2.805, -2.296], [-3.239, 0.0, -2.296], [-4.858, 2.805, -2.296], [0.0, 0.0, -2.296], [-1.619, 2.805, -2.296], [-9.716, 0.0, -0.316], [-6.478, 0.0, -0.316], [-8.097, 2.805, -0.316], [-3.239, 0.0, -0.316], [-4.858, 2.805, -0.316], [0.0, 0.0, -0.316], [-1.619, 2.805, -0.316], [0.0, 1.87, 0.316], [-8.097, -0.935, 0.316], [-9.716, 1.87, 0.316], [-4.858, -0.935, 0.316], [-6.478, 1.87, 0.316], [-1.619, 4.675, 0.316], [-3.239, 1.87, 0.316], [0.0, 1.87, 2.296], [-8.097, -0.935, 2.296], [-9.716, 1.87, 2.296], [-4.858, -0.935, 2.296], [-6.478, 1.87, 2.296], [-1.619, 4.675, 2.296], [-3.239, 1.87, 2.296], [-9.716, 0.0, 2.929], [-6.478, 0.0, 2.929], [-8.097, 2.805, 2.929], [-3.239, 0.0, 2.929], [-4.858, 2.805, 2.929], [0.0, 0.0, 2.929], [-1.619, 2.805, 2.929], [-9.706, 0.062, 4.944], [-6.437, -0.041, 4.945], [-8.084, 2.863, 4.948], [-3.231, -0.027, 4.918], [-4.843, 2.788, 4.895], [-0.069, 0.002, 4.9], [-1.683, 2.772, 4.936], [-0.048, 1.884, 5.524], [-8.049, -0.888, 5.755], [-9.773, 1.987, 5.561], [-4.794, -0.966, 5.683], [-6.466, 1.848, 5.256], [-1.662, 4.643, 5.67], [-3.295, 1.785, 5.705], [-9.634, 0.217, 7.423], [-3.115, 3.448, 7.749], [-10.732, -1.999, 7.776], [-5.467, 3.854, 8.008], [-8.5, 2.4, 7.81], [-4.282, 1.033, 8.091], [-7.122, 3.25, 8.861], [-5.736, -0.076, 9.274], [-7.719, -0.369, 9.291], [-12.092, 0.278, 7.839], [-10.967, -2.73, 9.554], [-3.216, 0.697, 9.746], [-1.547, 5.212, 9.828], [-8.036, 1.17, 10.566], [-8.485, 4.179, 10.993], [-4.883, 2.944, 10.815], [-4.548, 4.952, 10.879], [-6.905, 2.773, 10.938], [-3.025, 2.142, 11.2], [-2.529, 4.128, 11.266], [-10.42, 3.48, 11.328], [-8.123, 0.228, 12.29], [-1.206, 0.844, 11.553], [-6.214, -0.624, 12.267], [-11.037, 0.501, 12.355], [-3.793, 0.624, 12.409], [-6.88, 1.963, 12.898], [-1.996, 5.249, 12.979], [-5.38, 0.807, 13.603], [-10.314, 1.994, 14.027], [-6.429, 3.669, 14.019], [-1.27, 2.667, 14.283], [-10.004, -1.045, 14.164], [-3.888, 3.289, 14.541], [-5.361, -0.866, 16.332], [-5.532, 1.956, 16.476], [-2.672, 1.613, 16.417], [-2.307, 4.463, 16.043], [-8.393, 2.766, 15.987], [-8.068, -0.06, 15.632], [-10.916, 0.588, 16.395], [-11.483, -2.256, 15.902], [-3.842, 3.397, 18.772], [-4.253, 0.602, 18.407], [-1.244, 5.187, 18.493], [-1.068, 2.356, 18.905], [-7.345, 0.744, 18.384], [-6.88, 3.5, 18.423], [-9.816, -1.433, 18.386], [-9.967, 1.434, 18.944]]}, "structure_relaxed_in_r2scan": {"lattice_angstrom": [[0.0, 5.61, 0.0], [-11.336, -2.805, 0.0], [-4.665, 2.281, 35.984]], "species": ["Zn", "Zn", "Zn", "Zn", "Sc", "Sc", "Zn", "Sc", "O", "O", "O", "Zn", "Sc", "O", "Sc", "Sc", "Sc", "O", "O", "O", "O", "Sc", "Zn", "Zn", "Zn", "Zn", "Zn", "Zn", "O", "O", "O", "O", "O", "O", "O", "Zn", "Zn", "Zn", "Zn", "Zn", "Zn", "Zn", "O", "O", "O", "O", "O", "O", "O", "Zn", "Zn", "Zn", "Zn", "Zn", "Zn", "Zn", "O", "O", "O", "O", "O", "O", "O", "Zn", "Zn", "Zn", "Zn", "Zn", "Zn", "Zn", "O", "O", "O", "O", "O", "O", "O", "Zn", "Zn", "Zn", "Zn", "Zn", "Zn", "Zn", "O", "O", "O", "O", "O", "O", "O", "Zn", "Zn", "Zn", "Zn", "Zn", "Zn", "Zn", "O", "O", "O", "O", "O", "O", "O", "Zn", "Zn", "Zn", "Zn", "Zn", "Zn", "Zn", "Zn", "Zn", "Zn", "Zn", "Zn", "Zn", "O", "O", "Sc", "Zn", "O", "O", "Sc", "O", "O", "O", "Sc", "Sc", "Sc", "O", "Sc", "Sc", "O", "O", "Zn", "O", "O", "Sc", "Sc", "Zn", "Zn", "Zn", "Zn", "Zn", "Sc", "Zn", "Sc", "Zn", "Sc", "Zn", "Sc", "Zn", "Sc", "Zn", "Sc", "Zn", "Sc", "Zn", "Sc", "Zn"], "cartesian_positions_angstrom": [[-0.825, 3.033, -15.94], [-0.866, -0.084, -15.738], [-6.412, 1.913, -15.3], [-8.135, -1.123, -15.018], [-9.467, 1.542, -15.072], [-3.384, 2.144, -15.122], [-10.651, -1.26, -14.558], [-5.269, -0.658, -14.305], [-3.662, 0.67, -13.757], [-3.915, 3.458, -13.685], [-9.131, 1.665, -13.103], [-7.351, 3.019, -13.115], [-7.737, 0.336, -12.417], [-5.753, -0.127, -12.399], [-4.719, 1.896, -12.339], [-2.986, 4.851, -12.373], [-10.599, 2.711, -12.171], [-1.144, 5.012, -11.829], [-4.002, 3.444, -11.067], [-3.751, 0.624, -10.968], [-9.975, -1.913, -10.599], [-5.199, -0.733, -10.37], [-8.183, -1.066, -10.055], [-7.092, 2.004, -10.231], [-2.634, 2.075, -10.104], [-0.939, 4.14, -10.079], [-0.075, 1.976, -9.946], [-9.648, 1.446, -9.875], [-4.919, -0.878, -8.353], [-6.484, 1.901, -8.274], [-1.606, 4.67, -8.265], [-8.134, -0.967, -8.057], [-3.238, 1.914, -8.199], [-11.344, -0.973, -7.958], [-9.695, 1.819, -7.946], [-3.238, 0.02, -7.649], [-4.872, 2.836, -7.624], [-6.522, 0.05, -7.547], [-8.066, 2.784, -7.447], [-11.351, 2.757, -7.458], [-1.643, 2.823, -7.454], [-9.725, -0.064, -7.364], [-9.713, -0.015, -5.423], [-6.458, 0.012, -5.583], [-8.073, 2.798, -5.493], [-3.255, -0.001, -5.649], [-4.862, 2.823, -5.629], [-0.026, -0.018, -5.495], [-1.65, 2.813, -5.506], [-0.027, 1.86, -4.887], [-8.062, -0.933, -4.887], [-9.718, 1.88, -4.888], [-4.847, -0.937, -4.92], [-6.444, 1.872, -4.898], [-1.663, 4.688, -4.892], [-3.274, 1.854, -4.921], [0.0, 1.87, -2.929], [-8.097, -0.935, -2.929], [-9.716, 1.87, -2.929], [-4.858, -0.935, -2.929], [-6.478, 1.87, -2.929], [-1.619, 4.675, -2.929], [-3.239, 1.87, -2.929], [-9.716, 0.0, -2.296], [-6.478, 0.0, -2.296], [-8.097, 2.805, -2.296], [-3.239, 0.0, -2.296], [-4.858, 2.805, -2.296], [0.0, 0.0, -2.296], [-1.619, 2.805, -2.296], [-9.716, 0.0, -0.316], [-6.478, 0.0, -0.316], [-8.097, 2.805, -0.316], [-3.239, 0.0, -0.316], [-4.858, 2.805, -0.316], [0.0, 0.0, -0.316], [-1.619, 2.805, -0.316], [0.0, 1.87, 0.316], [-8.097, -0.935, 0.316], [-9.716, 1.87, 0.316], [-4.858, -0.935, 0.316], [-6.478, 1.87, 0.316], [-1.619, 4.675, 0.316], [-3.239, 1.87, 0.316], [0.0, 1.87, 2.296], [-8.097, -0.935, 2.296], [-9.716, 1.87, 2.296], [-4.858, -0.935, 2.296], [-6.478, 1.87, 2.296], [-1.619, 4.675, 2.296], [-3.239, 1.87, 2.296], [-9.716, 0.0, 2.929], [-6.478, 0.0, 2.929], [-8.097, 2.805, 2.929], [-3.239, 0.0, 2.929], [-4.858, 2.805, 2.929], [0.0, 0.0, 2.929], [-1.619, 2.805, 2.929], [-9.713, 0.062, 4.937], [-6.44, -0.012, 4.959], [-8.116, 2.829, 4.88], [-3.236, 0.002, 4.902], [-4.864, 2.782, 4.893], [-0.083, -0.015, 4.917], [-1.625, 2.736, 4.876], [-0.017, 1.856, 5.582], [-8.094, -0.915, 5.46], [-9.767, 1.984, 5.594], [-4.794, -0.973, 5.626], [-6.446, 1.87, 5.646], [-1.678, 4.598, 5.645], [-3.255, 1.833, 5.66], [-9.644, 0.556, 7.719], [-3.066, 3.615, 7.64], [-10.185, -1.863, 7.812], [-5.343, 4.035, 8.074], [-7.815, 2.366, 7.658], [-4.229, 1.284, 8.119], [-6.927, 3.482, 9.074], [-5.604, 0.196, 9.345], [-7.577, -0.192, 9.472], [-12.119, 0.164, 7.842], [-10.747, -2.678, 9.499], [-3.035, 0.827, 9.697], [-1.362, 5.351, 9.765], [-7.973, 1.347, 10.764], [-8.293, 4.304, 11.146], [-4.733, 3.079, 11.042], [-4.368, 5.126, 10.88], [-6.77, 2.888, 11.042], [-2.823, 2.311, 11.115], [-2.332, 4.284, 11.231], [-10.166, 3.431, 11.299], [-8.036, 0.309, 12.46], [-0.96, 0.98, 11.488], [-6.01, -0.27, 12.251], [-10.973, 0.421, 12.267], [-3.549, 0.801, 12.363], [-6.837, 2.238, 13.202], [-1.809, 5.418, 12.902], [-5.098, 1.162, 13.574], [-10.347, 1.959, 13.941], [-5.958, 4.13, 13.928], [-1.113, 2.926, 14.334], [-9.994, -1.048, 14.167], [-3.623, 3.523, 14.613], [-5.17, -0.542, 16.32], [-5.24, 2.263, 16.541], [-2.426, 1.677, 16.4], [-2.066, 4.514, 16.245], [-7.889, 2.498, 15.062], [-7.939, -0.309, 15.571], [-10.664, 0.609, 16.453], [-11.325, -2.288, 15.875], [-3.614, 3.663, 18.676], [-4.016, 0.885, 18.402], [-0.867, 5.374, 18.624], [-0.988, 2.534, 18.816], [-7.364, 0.976, 18.204], [-6.631, 3.723, 18.332], [-9.404, -1.835, 18.0], [-9.961, 0.759, 19.093]]}}], "notes_on_the_results": {"notes": ["in cell 1 one or more of the contact's atoms have at least four O neighbours, as in their oxide, which the mixed layer's thickness can miss; the barrier is that of this reacted interface", "the relaxation of cell 1 stopped before it had settled, so those values aren't a fully relaxed interface's", "at electron barriers under 0.37 eV the Fermi level is inside r²SCAN's own conduction band, whose electrons may hold the barrier up", "in its cell the two crystals have mixed, so the interface isn't abrupt: the barrier there is that of the mixed layer found, and not of the contact's own crystal and face, and the interface energy includes the heat of that reaction, as far as this thin cell and short search let it go", "the search could add or remove atoms at the chemical potentials given, as if from a reservoir, and the interface energy includes what that gained; had the two crystals been their only source, with pure elements left over, the same cells would give −3.22 J/m², or less if those elements reacted in turn"]}, "run_times": ["structure search with the learned potential PET-MAD, 2 runs (162 to 176 atoms): 959 to 974 s each on 16 vCPUs (AMD EPYC).", "r²SCAN relaxation in our DFT code (162 atoms): 1,365 s on 16 vCPUs (AMD EPYC).", "r²SCAN single point in our DFT code (162 atoms): 498 s on 16 vCPUs (AMD EPYC)."]}